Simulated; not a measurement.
{"formula": "HfMo2", "space_group": "Fd-3m", "property": "barrier to an atom's migration", "of": {"atom": "Mo", "mechanism": "interstitial", "path": "the easiest"}, "method": {"name": "r²SCAN in a supercell, on paths from nudged elastic bands in the learned potential PET-MAD", "program": "The DFT code, with UPET 0.3.1 and ASE 3.30 for the paths"}, "notes": ["The barrier is the least energy, above the lowest form of one isolated interstitial, at which the hops that were found join into an endless path. The energy to make the interstitial, its binding to other defects, and zero-point motion are left out.", "The supercell has 48 atoms and repeats every 10.7 Å, with the crystal's lattice held. The interstitial is neutral, since the crystal is a metal.", "The potential's own figures, the hops' lengths and the size corrections come from structures that the learned potential PET-MAD relaxed and DFT didn't. The potential was trained on r²SCAN.", "Each energy has its own size correction, for the strain between the defect and its periodic copies, which the potential finds in a cell of 288 atoms.", "The search follows a limited number of forms and hops, and can miss a lower path.", "Fixed settings of the search for hops, unless a run says otherwise: BFGS relaxes the defect's forms to 0.015 eV/Å or for 150 steps, whichever comes first. Each hop is first relaxed halfway along, in up to 5 of the roomiest ways past the atoms in between. Only hops that may bear on a barrier, and a few more, get a band, by one of those ways. Another way gets one only if its middle lies below that band's top, so a lower way can be missed. A band starts with 5 to 9 images between its ends, and has springs of 1 eV/Å² and the improved tangent. FIRE moves it to 0.3 eV/Å or for 25 steps, and then, with its top image climbing and looser limits for the others, to 0.04 eV/Å or for 80 steps. A band that passes a resting place is split there. A top image that hasn't settled is then moved on its own, by BFGS. A hop is given up if its ends relax to other places, if over 0.12 eV/Å is left on its top image, or if an atom jumps over 2.2 Å between images. In a larger cell BFGS relaxes each form and saddle to 0.01 eV/Å or for 110 steps, with a saddle kept from moving along its unstable mode, or along its band if none is found. It counts as lost there if its fastest atom's distance to one of its 4 nearest neighbours changes by over 0.3 Å. Any band still running 120 minutes into the search is stopped, and so is any relaxation at 180 minutes.", "Fixed settings of the denser bands in PET-MAD: up to 12 hops that still have no saddle, and may decide the easiest path or the barrier that was asked for, get such bands from two starts, and keep the lower. Those have 7 to 35 images between their ends, whatever number the run has set, and springs of 5 eV/Å². FIRE moves them whole for up to 250 steps, and only then do their top images climb, by BFGS. They are given up 220 minutes into the search, and in this potential the search's other two limits on time are 180 minutes longer than usual.", "Fixed settings of DFT's correction of a hop: it takes up to 10 quasi-Newton steps, which start from the potential's force constants and move no atom over 0.2 Å. They end once the next is predicted to change the energy by under 0.02 eV, or 0.06 after the last that is allowed, and that change is added. A saddle whose first forces reach 0.15 eV/Å (rms) is also tested by a step off it, if any step is left.", "The values leave out spin–orbit coupling."], "structure": {"origin_choice": 2, "cell": {"a": 7.551}, "sites": [["Hf", "8a", 0.125, 0.125, 0.125], ["Mo", "16d", 0.5, 0.5, 0.5]], "relaxed_in": "r²SCAN", "starting_structure": "a measured one from the Crystallography Open Database"}, "values": {"barrier_eV": 0.47, "path_crosses_the_crystal": "in all three directions", "hops_calculated_in_DFT": [{"between": "form A and form A", "length_Å": 1.36, "saddle_above_the_lowest_form_eV": 0.47}], "neighbours_of_the_moving_atom": {"at_the_limiting_saddle": "3 Mo at 2.29 to 2.47 Å and 2 Hf at 2.44 Å", "nearest_other_atom_there": "Mo at 3.15 Å", "nearest_Mo_there_had_they_not_moved": "1.69 to 2.34 Å"}, "size_correction_in_the_barrier_eV": 0.11, "by_the_learned_potential_alone": {"barrier_eV": 0.51, "energies_along_the_limiting_hop_without_size_correction_eV": [0.02, 0.14, 0.33, 0.41, 0.31, 0.11, 0.0], "limiting_hop_bows_by_Å": 0.1}}, "ground_state": {"method": "r²SCAN", "program": "dft", "energy_above_hull_meV_per_atom": 0, "magnetic_order": "none"}, "notes_on_the_results": {"notes": ["As the potential relaxes it, without DFT, the interstitial can rest in several forms. Form A is at (0.09, 0.16, 0.31), with 2 Hf at 2.31 to 2.59 Å and 2 Mo at 2.40 Å. Form B, which is 0.14 eV higher, is at (0.02, 0.02, 0.23), with 1 Hf at 2.29 Å and 3 Mo at 2.38 Å.", "The path also needs 1 other kind of hop, with a lower saddle, which this calculation left to the potential.", "On the potential's interstitial and saddle, r²SCAN found forces of 0.23 eV/Å (rms). Relaxing them in r²SCAN moved atoms by up to 0.08 Å. That took 1 step for the interstitial and 1 step for the saddle.", "Of 5 candidate hops, the potential has a finished band for 4. The search dropped 1 of the 5 beforehand, for lying over about 5 eV halfway or for sliding to another resting place. With no correction for the cell's size, it has the limiting hop's top at 0.41 eV. The lowest hops that this calculation left to the potential are one from form A to form A, of 0.77 Å along ⟨110⟩, with its top at 0.13 eV; one from form A to form B, of 1.73 Å, at 0.41 eV.", "In the supercell the potential has 0.41 eV for the saddle that limits its own easiest path, and on the same structures, with no atom moved, a second potential, PET-OMat, has 0.33 eV."]}, "run_times": {"this_property": ["The learned potential PET-MAD, relaxations and nudged elastic bands for an interstitial's hops, then single points of the smaller cell in PET-OMat (49 atoms, at least 4 paths, minima and saddles relaxed again with 289 atoms): 2.9 min on 16 vCPUs (Intel Xeon).", "The learned potential PET-MAD, finite-difference Hessian to precondition DFT's steps, 2 runs (49 atoms): 27 to 29 s each on 4 vCPUs (Intel Xeon).", "r²SCAN single point, 5 runs (49 atoms, 4×4×4 k-mesh): 1.7 to 3.0 min each on 16 vCPUs (AMD EPYC), summing to 11 min.", "Together these used 3.7 vCPU-hours."]}}